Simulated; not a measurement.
{"step": "Ru(C2H5)Cp(CO)2* → Ru(C2H5)Cp(CO)* + CO*", "abbreviations": {"Cp": "cyclopentadienyl, C5H5"}, "face": "Ru(10-15)", "about": "Part of a network of reactions for the thermal atomic layer deposition of Ru on itself. The slab was cut from the crystal at rev-vdW-DF2's lattice (a = 2.711, c = 4.276 Å), and is 7.2 Å thick, with its lowest 50% of atoms held. It has narrow (0001) terraces, between steps of both close-packed sorts. In rev-vdW-DF2's tests of this slab with Cl, CO and an adatom, a finer k-mesh than the energies' moved an energy of adsorption by up to 0.01 eV (0.6%), a wider cell (where the site was the same) by 0.01 eV (0.6%), and more held layers by 0.13 eV (7.0%), where the percentages are of those energies' mean size.", "method": "Plane-wave PAW DFT in our DFT code. rev-vdW-DF2 made the structures and vibrations, from starts that learned potentials proposed, and r²SCAN+rVV10, optB88-vdW and RPBE are single points on those structures. optB88-vdW is close kin to rev-vdW-DF2, so their agreement shows little, and RPBE has no dispersion, so it binds large fragments too weakly. A star marks what is adsorbed. Each fragment is alone in its cell on a clean face, where a film that grows is crowded and rough. Energies are electronic, with no zero-point energy unless they say so. The slab is Ru100, with its lowest 50 atoms held, in a cell of 1.69 nm² by 25 Å, with a dipole correction. Its k-mesh is 2×2 shifted for structures and 2×2 shifted for energies, which are extrapolated from a Gaussian smearing of 0.2 eV. Each energy had a search for lower electronic states. rev-vdW-DF2's also tested for a magnet, and the other methods have spin only where it found one. Wavenumbers are with the slab held still, so by the reduced mass the stretch of a bond to one of its atoms is too low, by up to about half where that atom is much the lighter. Reactants and products are each at their lowest found, and apart, from runs that aren't among those timed here. For a metal complex that any cycle doses, a whole silane, H2, O2, O3 and N2O, that is only among the forms in which it lands from the gas. Free molecules and solids were relaxed in rev-vdW-DF2 too, in cells and meshes of their own, and each method has one cutoff for them and the slab. Atoms count as bonded within 1.22 times the sum of their covalent radii plus 0.1 Å, and hollows of different stacking aren't told apart.", "search": "The learned potential PET-MAD began 18 scans and 40 guesses with the bonds half made, and refined the lowest, which it also tried at 24 other places. Another learned potential climbed from 32 copies of the lowest tops. DFT tried 2 of the lowest paths, and a lower one may exist. Moves between sites and conformers are taken to be faster than the step. One calculator jumped between all these structures, which is the likely cause of any warning on its trajectory's energy.", "known_errors": ["Against 15 barriers of small molecules on Ru, Rh, Ir and NiAl, derived from measurements (three are those of functionals that match molecular beams, one of them RPBE), the mean absolute error was 0.41 eV (46% of the mean size) in rev-vdW-DF2, 0.50 (55%) in r²SCAN+rVV10, 0.35 (39%) in optB88-vdW and 0.16 (18%) in RPBE. On average rev-vdW-DF2 put the 7 from the gas 0.56 eV (77%) too low, the 5 splittings on the surface 0.29 eV (31%) too low and the 3 recombinations 0.28 eV (22%) too high. In rev-vdW-DF2, 29 differences between them of over 0.2 eV (0.87 on average) were 58% off, and 86% had the right sign. So rev-vdW-DF2 missed our pass mark (0.2 eV and 25%, with differences under 50% off and 85% right in sign). RPBE met it. Trends between faces are barely tested. No measured case had a halogen, a precursor or a large ligand, or was on Mo or a silicide.", "In all 26 whole reactions that were checked against tabulated enthalpies (of metal halides, carbonyls and RuO₄), all four methods put the way from the gaseous precursor to the film too far uphill, by a mean 1.6 to 1.9 eV a molecule (47% to 57% of the mean size). Their spread doesn't show this error, and how it's shared among the steps is unknown.", "A random 162 steps were searched again on PET-MAD alone, about three times as hard and from another seed. In rev-vdW-DF2 its top was over 0.1 eV lower (about 14% of a typical barrier) in 24, and that much higher in 11. Only 10 of the lower ones were converged saddles that lead to the products, and those were at most 0.5 eV lower.", "As a test of the program alone, VASP made r²SCAN+rVV10 single points on the same structures for 1099 steps of smaller fragments without spin. Its barriers differed from our DFT code's by a mean 0.004 eV (0.6% of their mean size), and by at most 0.03."], "outcome": "The top is a saddle that was converged on DFT's forces, with a negative curvature along its mode. DFT relaxations from its two sides gave the structures before and after it. Those could stop at 0.05 eV/Å, so either may be a shelf and no true minimum.", "top_above_the_free_molecule_eV": {"rev-vdW-DF2": -3.19, "r²SCAN+rVV10": -3.74, "optB88-vdW": -3.13, "RPBE": -0.68, "range": "3.06 eV, 114% of their mean size (0.61 eV without RPBE)", "signs": "agree"}, "in_rev-vdW-DF2": {"apart": {"Ru(C2H5)Cp(CO)2*": "Ru to 4 Ru; C to 1 Ru (×4); O to 1 Ru (×2); C to 3 Ru", "Ru(C2H5)Cp(CO)*": "Ru to 5 Ru; C to 1 Ru (×7); H to 1 Ru", "CO*": "C to 3 Ru; O to 2 Ru"}, "along_the_path": {"before": {"eV_against_the_top_on_the_structures_mesh": -0.03, "parting_Ru1–C19_Å": 2.04, "bonded": "Ru to 3 Ru; C to 1 Ru (×2); C to 2 Ru; O to 1 Ru (×2)"}, "top": {"eV_against_the_top_on_the_structures_mesh": 0.0, "parting_Ru1–C19_Å": 2.21, "bonded": "Ru to 3 Ru; C to 1 Ru (×3); O to 1 Ru"}, "after": {"eV_against_the_top_on_the_structures_mesh": -0.38, "parting_Ru1–C19_Å": 3.42, "bonded": "Ru to 3 Ru; C to 1 Ru (×2); C to 2 Ru; O to 1 Ru"}}, "at_the_top": {"bonds_to_the_slab_Å": {"Ru1–Ru(s)": [2.68, 2.8, 2.93], "C9–Ru(s)": [2.33], "C19–Ru(s)": [1.92], "C21–Ru(s)": [1.97], "O22–Ru(s)": [2.15]}, "own_bonds_Å": {"Ru1–C2": 2.19, "C2–C5": 1.51, "Ru1–C9": 2.37, "Ru1–C11": 2.33, "C9–C11": 1.44, "Ru1–C13": 2.23, "C11–C13": 1.42, "Ru1–C15": 2.23, "C13–C15": 1.44, "Ru1–C17": 2.27, "C9–C17": 1.45, "C15–C17": 1.42, "Ru1–C19": 2.21, "C19–O20": 1.2, "Ru1–C21": 2.03, "C21–O22": 1.24}, "bader_charge_e": -0.69, "bader_charges_e": {"Ru1": 0.65, "C2": -0.11, "C5": 0.01, "C9": -0.19, "C11": -0.08, "C13": -0.09, "C15": -0.08, "C17": -0.08, "C19": 0.65, "O20": -1.12, "C21": 0.56, "O22": -1.14}, "work_function_eV": {"clean": 4.87, "with_it": 4.34}, "d_band_centre_of_the_bonded_atoms_when_clean_eV": -1.39, "largest_move_of_a_slab_atom_Å": 0.19, "wavenumbers_cm-1": "65i 60 65 83 98 107 118 145 154 169 189 206 232 257 272 277 308 328 334 406 427 450 471 505 535 558 571 697 708 805 808 816 824 887 898 923 929 949 981 1017 1029 1047 1084 1151 1215 1222 1295 1309 1342 1372 1387 1395 1402 1411 1462 1668 2671 2792 2842 2927 2959 3017 3120 3135 3144 3154"}}, "notes": ["Whatever has over nine atoms other than H is in a wider cell than the rest. Each energy is taken against its own cell's clean slab."], "doubts": ["Some of these results are doubtful; see the notes after them."], "notes_on_the_results": {"doubts": ["Ru(C2H5)Cp(CO)* has a ring that lies on the slab, and holds its Ru by only one carbon, so it's well on the way to splitting."]}, "run_times": ["a search for a fragment's poses with the learned potential PET-MAD (122 atoms): 2,779 s on 16 vCPUs (AMD EPYC).", "a search for a step's saddles with the learned potential PET-MAD (122 atoms): 951 s on 16 vCPUs (AMD EPYC).", "rev-vdW-DF2 search for a saddle and its ends in our DFT code, with the learned potential PET-MAD choosing the steps (122 atoms): 1,976 s on 16 vCPUs (AMD EPYC).", "rev-vdW-DF2 relaxation of a slab in our DFT code (100 atoms): 60 s on 16 vCPUs (AMD EPYC).", "rev-vdW-DF2 single point on a slab in our DFT code, with a search for lower electronic states, 3 runs (100 to 122 atoms): 44 to 1,623 s each on 16 vCPUs (AMD EPYC, Intel Xeon).", "r²SCAN+rVV10 single point on a slab in our DFT code, with a search for lower electronic states, 2 runs (100 to 122 atoms): 226 to 885 s each on 16 vCPUs (AMD EPYC, Intel Xeon).", "optB88-vdW single point on a slab in our DFT code, with a search for lower electronic states, 2 runs (100 to 122 atoms): 54 to 147 s each on 16 vCPUs (AMD EPYC, Intel Xeon).", "RPBE single point on a slab in our DFT code, with a search for lower electronic states, 2 runs (100 to 122 atoms): 59 to 77 s each on 16 vCPUs (Intel Xeon).", "searches for saddles and their ends with a learned potential, and not DFT (122 atoms): 60 s on one shared H100.", "rev-vdW-DF2 force constants of an adsorbate by finite differences in our DFT code, 4 runs (122 atoms): 1,160 to 4,516 s each on 16 vCPUs (AMD EPYC, Intel Xeon)."]}